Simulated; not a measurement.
{"guest": "I", "face": "tetragonal WSi₂(112)", "about": "I in place of W, from the face inwards. That bears on whether it gathers at the face of a growing film of WSi2, or is buried in it. The face was cut from the crystal with a = 3.23, c = 7.86 Å, with Si outermost. Its outer atoms shift off their symmetric places, in patterns that lie within 0.02 eV a cell of one another.", "method": "Plane-wave PAW DFT in VASP 6.6.1, with its usual datasets at 450 eV. rev-vdW-DF2 made the structures, from the proposals of the learned potential PET-MAD. RPBE, BEEF-vdW and r²SCAN+rVV10 are single points on those, with all lengths scaled to each one's own lattice. The face is an ideal one, in a small cell with no other defect, and energies are electronic unless they say otherwise. The slab is W20Si48, 10.4 Å thick with its lowest 20 atoms held, in a cell of 0.83 nm² by 24 Å. Its k-mesh is 3×2 shifted for structures and 4×4 shifted for energies, which are extrapolated from a Gaussian smearing of 0.2 eV, and have a dipole correction. The slab's runs have no spin, and each state was tested for a magnet from one start in rev-vdW-DF2. Against rev-vdW-DF2's, lengths are +0.5% in RPBE, +0.0% in BEEF-vdW, -0.6% in r²SCAN+rVV10. The guest is counted from HI less ½ H2, in the gas, and the atom that it replaces from solid W, which needn't be in equilibrium with this compound.", "search": "One W atom was replaced in each of 3 of its planes. At each site, PET-MAD relaxed 32 starts up to 1.5 Å off the site, and DFT the lowest one or two that stayed within 2.4 Å of it and left the other atoms on theirs. Any structure in which whole planes of the film had slid was set aside, even if lower, since these values are for the unfaulted film. The guest may be lower between the atoms, on top of the face, or where a neighbour has filled the site, none of which is sought here, and nor is any barrier.", "known_errors": ["Our check against measurements, mostly quoted ones, had only lone atoms in pure metals, with no halogen and only two on a lattice site. It added the interstitials' zero-point energies. For the deepest H's energy against the enthalpy of solution in the bulk, in 14 cases (H), rev-vdW-DF2 was off by a mean 0.11 eV (24% of their mean size), and by 21% in the changes between them, which met our mark. The first figure is 42% in RPBE, 52% in BEEF-vdW and 23% in r²SCAN+rVV10. For the face's state against the deepest, beside the enthalpy of segregation, in 15 cases (C, S, Si and H), rev-vdW-DF2 was off by a mean 0.29 eV (23% of their mean size), and by 56% in the changes between them, which missed our mark. The first figure is 25% in RPBE, 25% in BEEF-vdW and 30% in r²SCAN+rVV10. Those on a lattice site were off by 0.70 eV (50%) and 0.75 eV (79%), against measurements that we had marked beforehand as weak.", "In random samples, the differences between a case's states and tops moved by a mean 0.01 eV (1% of their mean size) and at most 0.10 eV, in 174 cases, with two more k-points each way in rev-vdW-DF2. Lone atoms' formation energies then moved by a mean 0.01 eV (1% of their mean size) and at most 0.14 eV, in 171 cases. The Bader charges' grid wasn't tested.", "Our DFT code, a second code with its own datasets, differed on the energies between states and tops by a mean 0.02 eV (1% of their mean size) and at most 0.14 eV, in 122 cases, and in r²SCAN+rVV10 by a mean 0.02 eV (1% of their mean size) and at most 0.15 eV, in 122 cases. It didn't repeat the formation energies.", "On lattice sites, a larger slab moved those differences in rev-vdW-DF2 by a mean 0.11 eV (13% of their mean size) and at most 0.53 eV, in 18 cases, and the formation energies by a mean 0.09 eV (5% of their mean size) and at most 0.59 eV, in 20 cases.", "Between the atoms, a larger slab moved those differences in rev-vdW-DF2 by a mean 0.08 eV (4% of their mean size) and at most 0.37 eV, in 9 cases, and the formation energies by a mean 0.05 eV (4% of their mean size) and at most 0.20 eV, in 9 cases.", "With three times the starts, on the same potential, 1 of 119 states and 1 of 15 tops were new or over 0.05 eV lower."], "sites": [{"site_under_the_outermost_atoms_Å": 1.2, "outcome": "No minimum was found with the guest on that site. DFT's starts ended 2 with the guest over 2.4 Å from the site."}, {"site_under_the_outermost_atoms_Å": 3.1, "the_guest_lies": "in the site", "formation_energy_eV": {"rev-vdW-DF2": 5.73, "RPBE": 6.55, "BEEF-vdW": 6.36, "r²SCAN+rVV10": 6.8, "range": "1.07 eV, 17% of their mean size", "signs": "agree"}, "energy_over_that_at_5.1_Å_eV": {"rev-vdW-DF2": -1.22, "RPBE": -1.2, "BEEF-vdW": -1.21, "r²SCAN+rVV10": -1.36, "range": "0.16 eV, 13% of their mean size", "signs": "agree"}, "in_rev-vdW-DF2": {"move_off_the_site_Å": 0.77, "height_over_the_clean_face's_outermost_atoms_Å": -2.37, "nearest_neighbours_Å": {"Si": [2.7, 2.77, 2.77, 2.78, 2.8, 2.98, 2.98, 3.12, 3.13], "W": [2.78, 2.79]}, "bader_charge_e": -0.26, "largest_move_of_a_film_atom_Å": 0.85, "it_and_its_neighbours_Å": "I 0.00 0.00 -2.37; Si 0.01 0.07 0.34; Si 0.00 -2.29 -0.82; Si -2.49 -1.22 -2.50; Si 2.49 -1.22 -2.50; W -2.28 1.09 -1.20; W 2.28 1.09 -1.19; Si 0.00 2.55 -1.21; Si -2.34 1.15 -3.81; Si 2.34 1.15 -3.81; Si 0.00 2.32 -4.45; Si 0.00 -2.29 -4.51"}}, {"site_under_the_outermost_atoms_Å": 5.1, "the_guest_lies": "in the site", "formation_energy_eV": {"rev-vdW-DF2": 6.95, "RPBE": 7.75, "BEEF-vdW": 7.57, "r²SCAN+rVV10": 8.16, "range": "1.21 eV, 16% of their mean size", "signs": "agree"}, "in_rev-vdW-DF2": {"move_off_the_site_Å": 0.57, "height_over_the_clean_face's_outermost_atoms_Å": -4.54, "nearest_neighbours_Å": {"Si": [2.67, 2.67, 2.67, 2.76, 2.77, 2.91, 2.92, 3.02, 3.06, 3.19], "W": [2.84, 2.85]}, "bader_charge_e": -0.28, "largest_move_of_a_film_atom_Å": 0.75, "it_and_its_neighbours_Å": "I 0.00 0.00 -4.54; Si -0.01 -2.48 -3.55; Si -0.04 -0.06 -1.87; Si -0.01 2.48 -3.54; Si 2.47 -1.23 -4.39; Si -2.48 -1.22 -4.38; W 2.22 1.06 -3.12; W -2.24 1.06 -3.12; Si 2.37 1.13 -5.80; Si -2.38 1.13 -5.80; Si -0.01 2.30 -6.49; Si -0.01 -2.32 -6.53; Si -0.01 -0.02 -7.73"}}], "doubts": ["Some of these results are doubtful; see the notes after them."], "notes_on_the_results": {"doubts": ["The state at 3.1 Å isn't the lowest that was found. A structure with one of the film's atoms moved by over 1.5 Å lies 3.48 eV lower, in rev-vdW-DF2 on the structures' mesh, and such structures weren't sought for themselves.", "The state at 5.1 Å isn't the lowest that was found. A structure with one of the film's atoms moved by over 1.5 Å lies 0.34 eV lower, in rev-vdW-DF2 on the structures' mesh, and such structures weren't sought for themselves."]}, "run_times": ["rev-vdW-DF2 single points on a crystal at several volumes in VASP, 2 runs (1 to 3 atoms): 327 to 403 s each on 16 vCPUs (AMD EPYC, Intel Xeon).", "RPBE single points on a crystal at several volumes in VASP, 2 runs (1 to 3 atoms): 21 to 76 s each on 16 vCPUs (AMD EPYC, Intel Xeon).", "BEEF-vdW single points on a crystal at several volumes in VASP, 2 runs (1 to 3 atoms): 228 to 552 s each on 16 vCPUs (AMD EPYC, Intel Xeon).", "r²SCAN+rVV10 single points on a crystal at several volumes in VASP, 2 runs (1 to 3 atoms): 94 to 250 s each on 16 vCPUs (AMD EPYC).", "a search with the learned potential PET-MAD, 4 runs (68 atoms): 108 to 196 s each on 16 vCPUs (AMD EPYC).", "rev-vdW-DF2 relaxation of a slab in VASP, with the learned potential PET-MAD choosing the steps, 10 runs (68 atoms): 415 to 2,650 s each on 16 vCPUs (AMD EPYC, Intel Xeon).", "rev-vdW-DF2 single point on a slab in VASP, with Bader's charges by critic2, 4 runs (68 atoms): 548 to 1,021 s each on 16 vCPUs (AMD EPYC, Intel Xeon).", "RPBE, BEEF-vdW and r²SCAN+rVV10 single points on a slab in VASP, 3 runs (68 atoms): 2,520 to 3,207 s each on 16 vCPUs (AMD EPYC, Intel Xeon).", "rev-vdW-DF2 test for spin in VASP, 3 runs (68 atoms): 936 to 1,661 s each on 16 vCPUs (AMD EPYC).", "rev-vdW-DF2 relaxation of a molecule, and its single points in four functionals, in VASP, 2 runs (2 atoms): 132 to 291 s each on 16 vCPUs (AMD EPYC, Intel Xeon)."]}